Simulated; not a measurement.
{"formula": "SrAl2GeO6", "space_group": "C2/c", "property": "elastic stiffness", "method": {"name": "r²SCAN, from the stresses under strains of about 1% with the atoms relaxed, at 0 K", "program": "dft", "known_error": "In our tests of r²SCAN on semiconductors and insulators without moments, the bulk modulus was typically 6% from the measured one (167 crystals), and the shear modulus 4%, mostly too high (57)."}, "notes": ["The constants are the independent ones, in Voigt's notation, with x along a and y in the plane of a and b.", "The first three moduli are a polycrystal's, as Hill's means of Reuss's and Voigt's bounds, and they give the sound speeds and the Debye temperature. The hydrostatic bulk modulus is a single crystal's, in the limit of zero pressure. The minimum conductivity is Cahill's estimate of what vibrations alone would carry in the same solid fully disordered, at high temperature, and isn't the crystal's.", "An elastically stable crystal can still have unstable vibrations.", "The remaining notes are on the crystal's structure and ground state.", "The gap in r²SCAN is typically 20 to 30% too narrow, by our tests."], "caution": "Some of these results are doubtful; see the notes after them.", "values": {"bulk_modulus_GPa": 58.0, "shear_modulus_GPa": 29.9, "young_modulus_GPa": 76.5, "poisson_ratio": 0.28, "elastically_stable": true, "elastic_constants_GPa": {"C11": 59.7, "C12": 40.5, "C13": 60.0, "C22": 68.2, "C23": 39.5, "C33": 199, "C44": 29.4, "C55": 48.8, "C66": 42.9, "C15": 15.6, "C25": 8.3, "C35": 7.4, "C46": 13.2}, "density_g_per_cm3": 3.71, "hydrostatic_bulk_modulus_GPa": 48.5, "bulk_modulus_bounds_GPa": [48.5, 67.5], "shear_modulus_bounds_GPa": [23.1, 36.7], "universal_anisotropy_index": 3.3, "bulk_over_shear_modulus": 1.94, "young_moduli_along_x_y_z_GPa": [25.9, 40.6, 138], "linear_compressibilities_along_x_y_z_per_TPa": [13.3, 7.58, -0.3], "longitudinal_sound_speed_km_per_s": 5.13, "transverse_sound_speed_km_per_s": 2.84, "mean_sound_speed_km_per_s": 3.16, "debye_temperature_K": 392, "minimum_lattice_thermal_conductivity_W_per_m_K": 1.0}, "structure": {"cell": {"a": 9.625, "b": 10.931, "c": 5.618, "beta": 110.07}, "sites": [["Sr", "4e", 0, 0.1542, 0.25], ["Al", "8f", 0.2362, 0.08, 0.8419], ["Ge", "4e", 0, 0.6947, 0.25], ["O", "8f", 0.0779, 0.3739, 0.0439], ["O", "8f", 0.1354, 0.2117, 0.698], ["O", "8f", 0.179, 0.0229, 0.0849]], "relaxed_in": "r²SCAN", "starting_structure": "a calculated one from the Alexandria database"}, "ground_state": {"method": "r²SCAN", "program": "dft", "energy_above_hull_meV_per_atom": 60, "magnetic_order": "none"}, "notes_on_the_results": {"notes": ["The crystal is so anisotropic that its polycrystal's moduli are only a rough guide."]}, "run_times": {"this_property": ["r²SCAN relaxation in a fixed cell for the elastic constants, 9 runs (20 atoms, 75 k-points): from 9 s (2 steps) to 23 s (5 steps) on 16 vCPUs (AMD EPYC), summing to 2.5 min."]}}